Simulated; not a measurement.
{"formula": "Y2RhIrB2N2", "space_group": "P-4m2", "property": "relaxed structure and formation energy", "method": {"name": "r²SCAN", "program": "dft", "known_error": "On compounds other than oxides and halides in our tests, it missed measured formation enthalpies by 0.06 eV per atom and volumes by 1.6% on average. Its competing phases and elements may have used one too. Put on one zero, their energies agreed within 0.13 meV per atom in nine of ten, but about one magnetic run in fifty ended in another state."}, "notes": ["A learned potential took the relaxation's first steps, and DFT finished it. No distortion of lower symmetry was looked for, except any that an order of spins or orbitals brings, so the crystal may be unstable against one.", "The values with spin–orbit coupling rest on a further run, with no atom moved. All the others leave it out.", "The hull is built from a list of measured and predicted phases of these elements, in the same method. Most of those were relaxed by a learned potential and then loosely by DFT, which in a few left the potential's cell as it was.", "In our tests the cohesive energies of 22 transition metals missed by 0.4 eV per atom on average, and a compound carries its elements' errors in proportion.", "The states at the Fermi level are averaged over about 0.1 eV.", "Our list of phases has no other structure of this formula, so none was compared."], "values": {"formation_energy_eV_per_atom": -1.299, "energy_above_hull_meV_per_atom": 0, "cohesive_energy_eV_per_atom": 6.64, "band_gap_eV": 0.0, "states_at_fermi_level_per_eV_per_atom": 0.17, "unenhanced_sommerfeld_coefficient_mJ_per_K2_per_mol_of_atoms": 0.41, "density_g_per_cm3": 8.48, "volume_Å3_per_atom": 12.79, "magnetic_order": "none", "formation_energy_with_spin_orbit_eV_per_atom": -1.297, "band_gap_with_spin_orbit_eV": 0.0, "states_at_fermi_level_with_spin_orbit_per_eV_per_atom": 0.19, "dimensions_of_bonding": 3, "is_polar": false, "nearest_neighbours_Å": {"B–N": 1.49, "Ir–B": 2.19, "Rh–B": 2.19, "Y–N": 2.28}, "neighbours": {"Y": "5 N (1 at 2.28 and 4 at 2.63 Å), 4 B at 2.95 Å, 2 Rh at 3.12 Å, 2 Ir at 3.12 Å and 4 Y at 3.57 Å", "Rh": "4 B at 2.19 Å, 4 Ir at 2.62 Å and 4 Y at 3.12 Å [RhB₄ tetrahedron, angles 106 to 116°]", "Ir": "4 B at 2.19 Å, 4 Rh at 2.62 Å and 4 Y at 3.12 Å [IrB₄ tetrahedron, angles 106 to 116°]", "B": "1 N at 1.49 Å, 2 Rh at 2.19 Å and 2 Ir at 2.19 Å", "N": "1 B at 1.49 Å and 5 Y (1 at 2.28 and 4 at 2.63 Å)"}, "shortest_distances_of_other_pairs_Å": {"Rh–Rh": 3.71, "Ir–Ir": 3.71}, "lowest_mixture_of_other_formulas": [{"formula": "YIrBN", "space_group": "P4/nmm", "share_of_atoms": 0.5, "formation_energy_eV_per_atom": -1.295, "structure_is_from": "OQMD"}, {"formula": "YRhBN", "space_group": "P4/nmm", "share_of_atoms": 0.5, "formation_energy_eV_per_atom": -1.295, "structure_is_from": "our own calculations"}], "energy_above_that_mixture_meV_per_atom": -4}, "structure": {"cell": {"a": 3.708, "c": 7.442}, "sites": [["Y", "2g", 0, 0.5, 0.3373], ["Rh", "1a", 0, 0, 0], ["Ir", "1b", 0.5, 0.5, 0], ["B", "2g", 0, 0.5, 0.8445], ["N", "2g", 0, 0.5, 0.6436]], "relaxed_in": "r²SCAN", "before_relaxation": {"source": "a calculated one from the Open Quantum Materials Database", "space_group": "P-4m2", "cell": {"a": 3.722, "c": 7.478}, "sites": [["Y", "2g", 0, 0.5, 0.3381], ["Rh", "1a", 0, 0, 0], ["Ir", "1b", 0.5, 0.5, 0], ["B", "2g", 0, 0.5, 0.8437], ["N", "2g", 0, 0.5, 0.6439]]}}, "notes_on_the_results": {"notes": ["Through its 5 N, Y shares edges with 8 Y, and corners with 4 Y (Y–N–Y 174°). That count leaves out Rh, Ir and B.", "The formation energy is relative to hcp Y (ferromagnetic in r²SCAN, unlike the real metal; the moments lower that metal by about 40 meV per Y atom), fcc Rh, fcc Ir, α-rhombohedral B and N₂ molecules.", "No lower state came from starting with parallel or opposed spins.", "Its electrons could fill whole bands, but these overlap the next by at least 1.00 eV."]}, "run_times": {"relaxation_and_ground_state": ["The learned potential PET-MAD, first guess at the structure, which DFT may not use (8 atoms): 18 s on 4 vCPUs (AMD EPYC).", "r²SCAN single point, 12 runs: from 8 s (8 atoms, 294 k-points, light settings) to 31 s (16 atoms, 196 k-points, spin-polarised, light settings) on 4 vCPUs (AMD EPYC), summing to 3.2 min.", "r²SCAN single point (16 atoms, 192 k-points, spin-polarised, light settings): 13 s on 16 vCPUs (AMD EPYC).", "r²SCAN relaxation (8 atoms, 384 k-points, 6 steps): 22 s on 4 vCPUs (AMD EPYC).", "r²SCAN single point with band energies (8 atoms, 432 k-points, bands at 205 k-points): 26 s on 4 vCPUs (AMD EPYC).", "r²SCAN single point with density of states (8 atoms, 216 k-points, 1,728-point k-mesh for the density of states): 18 s on 4 vCPUs (AMD EPYC).", "r²SCAN+SOC single point with density of states (8 atoms, 216 k-points, 1,728-point k-mesh for the density of states): 21 s on 16 vCPUs (AMD EPYC).", "Together these used 28 vCPU-minutes."]}}